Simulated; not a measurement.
{"formula": "Tl2HgUBr8", "space_group": "P2/m", "property": "refractive index and optical absorption", "method": {"name": "r²SCAN+U by independent particles, moved to HSE06's gap, without excitons, local fields, phonons or spin–orbit coupling", "program": "dft", "known_error": "We have no test on magnets, and in our tests on 54 other crystals with direct gaps over 1.2 eV, it missed the refractive index measured below the gap by 3% on average."}, "notes": ["Spin–orbit coupling, which is left out, splits a partly filled f shell, and may change the gap and this spectrum markedly.", "The onsets share the error of HSE06's gap. We have no test on such magnets, and in our tests on four magnetic dioxides of actinides HSE06 missed the measured gap by 0.3 eV on average.", "The remaining notes are on the crystal's structure and ground state.", "The ground state's moments on uranium are the spins alone, without the orbital moments that spin–orbit coupling brings. The real moments on uranium, and their order, may be quite different, or they may vanish.", "In our tests on UO₂, CeO₂ and CeF₃, the gap in r²SCAN+U was about 1 to 3 eV too narrow (against the measured gaps in Chen and Kaltsoyannis, J. Phys. Chem. C 126, 11426, 2022; Lukens et al., Chemical Science, 2023; and Itoh et al., Journal of Luminescence, 2009).", "r²SCAN+U can choose the wrong magnetic order, or give one to a crystal that really has none."], "caution": "The crystal's structure or ground state is in some doubt; see the notes after the results.", "values": {"refractive_index_at_long_wavelengths": 1.9, "electronic_permittivity": 3.61, "refractive_index_at_589_nm": 1.96, "refractive_index_at_589_nm_by_polarisation": {"at 38° from a": 1.9, "along b": 1.96, "at 42° from c": 2.03}, "birefringence_at_long_wavelengths": 0.112, "birefringence_at_589_nm": 0.126, "abbe_number": 19, "onset_of_direct_absorption_at_1_per_μm_eV": 3.29, "onset_above_band_gap_eV": 0.53, "onset_of_direct_absorption_at_10_per_μm_eV": 4.61, "direct_absorption_at_589_nm_per_μm": 0, "efficiency_of_an_ideal_solar_cell_0.5_μm_thick_by_direct_absorption_percent": 2.5}, "structure": {"cell": {"a": 6.962, "b": 9.452, "c": 7.15, "beta": 94.03}, "sites": [["Tl", "2i", 0, 0.2492, 0], ["Hg", "1g", 0.5, 0, 0.5], ["U", "1h", 0.5, 0.5, 0.5], ["Br", "2m", 0.3079, 0, 0.1985], ["Br", "2n", 0.2717, 0.5, 0.1563], ["Br", "4o", 0.2681, 0.2881, 0.6328]], "relaxed_in": "r²SCAN+U (U = 1 eV on uranium)", "starting_structure": "a calculated one from the Alexandria database"}, "ground_state": {"method": "r²SCAN+U", "program": "dft", "energy_above_hull_meV_per_atom": 40, "magnetic_order": "ferromagnetic", "kind_of_order_is_decided_in_this_method": false}, "notes_on_the_results": {"notes": ["Every transition is moved up by 1.23 eV, which makes the least direct gap 2.77 eV, as in HSE06. That is also its band gap, to within 0.02 eV.", "The transition across r²SCAN+U's least direct gap, at Γ, is forbidden or nearly so: its Kane energy 2|p|²/m is under 0.01 eV. The first transition at that point whose mean Kane energy is 1 eV or more lies 2.61 eV higher.", "Direct absorption that is under 1 per μm, but can still matter in a thick piece, begins at the least direct gap of 2.77 eV.", "Some polarisation reaches 1 per μm at 2.93 eV, and each has done so by 3.46 eV. But they don't all reach it at once until 3.72 eV.", "Up to 10 eV, the mean ε₂, smoothed by 0.1 eV, has peaks of 2.3 at 5.5 eV and 7.4 at 6.8 eV.", "Sunlight (AM1.5G) offers 3.5 mA/cm² above the band gap of 2.76 eV, of which a film 500 nm thick on a mirror, with no reflection at its front, absorbs 1.1. With only the radiative loss of a perfect absorber with that gap, a film's efficiency would be 2.5%.", "In a magnet one shift for all transitions is crude, and those within an ion's own shell, which colour many such crystals, are missing. With Tl and uranium, spin–orbit coupling could lower the edge by anything from almost nothing to about 1.2 eV, and no value from this spectrum is corrected for that. If p, d or f levels of Tl, Hg and uranium form a band edge, spin–orbit coupling mixes them, which can brighten a weak or forbidden transition, though not one that parity forbids, and can shrink the spread between polarisations. r²SCAN+U misplaces the f levels of uranium, so the transitions from or to them are unreliable.", "The remaining notes are on the crystal's structure and ground state.", "The magnetic order is undecided, since the lowest states are too close to rank with confidence.", "The gap depends on the order: in r²SCAN+U and on the same k-points, another state, with opposed spins and no net moment, has a gap that is 0.10 eV wider."]}, "run_times": {"this_property": ["HSE06 single point with band energies, 2 runs (12 atoms, 20 k-points, bands at 6 k-points, spin-polarised): 17 to 18 min each on 16 vCPUs (Intel Xeon).", "PBEsol+U single point, 2 runs (12 atoms, 8 k-points, spin-polarised): 15 to 23 s each on 4 vCPUs (Intel Xeon).", "PBEsol+U search for the lowest filling of the orbitals (12 atoms, 8 k-points, spin-polarised, light settings): 85 s on 4 vCPUs (Intel Xeon).", "r²SCAN+U single point with independent-particle optics, 2 runs (12 atoms, 112 k-points, spin-polarised): 80 s (1 k-point for the optics, 38 empty bands) and 13 min (91 empty bands, k·p interpolation between the k-points) on 16 vCPUs (Intel Xeon).", "Together these used 13 vCPU-hours."]}}